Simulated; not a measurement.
{"formula": "ScZrCu10", "space_group": "Pmmm", "property": "relaxed structure and formation energy", "method": {"name": "r²SCAN", "program": "dft", "known_error": "On alloys and other crystals with few anions or none in our tests, it missed measured formation enthalpies by 0.05 eV per atom and volumes by 1.5% on average. Its competing phases and elements may have used any of our builds. Put on one zero, their energies agreed within 0.13 meV per atom in nine of ten, but about one magnetic run in fifty ended in another state."}, "notes": ["A learned potential took the relaxation's first steps, and DFT finished it. No distortion of lower symmetry was looked for, except any that an order of spins or orbitals brings, so the crystal may be unstable against one.", "The hull is built from a list of measured and predicted phases of these elements, in the same method. Most of those were relaxed by a learned potential and then loosely by DFT, which in a few left the potential's cell as it was.", "In our tests the cohesive energies of 22 transition metals missed by 0.4 eV per atom on average, and a compound carries its elements' errors in proportion.", "The states at the Fermi level are averaged over about 0.1 eV.", "A label such as Cu1 counts that element's sites, in the structure's order.", "The formation energy is relative to hcp Sc (ferromagnetic in r²SCAN, unlike the real metal; the moments lower that metal by about 40 meV per Sc atom), ω-Zr (lower in r²SCAN than its usual form) and fcc Cu.", "Our list of phases has no other structure of this formula, so none was compared."], "structure": {"cell": {"a": 4.06, "b": 4.82, "c": 8.366}, "sites": [["Sc", "1a", 0, 0, 0], ["Zr", "1g", 0, 0.5, 0.5], ["Cu", "1d", 0.5, 0, 0.5], ["Cu", "1f", 0.5, 0.5, 0], ["Cu", "2q", 0, 0, 0.3321], ["Cu", "2r", 0, 0.5, 0.1655], ["Cu", "4v", 0.5, 0.2518, 0.2521]], "relaxed_in": "r²SCAN", "before_relaxation": {"source": "a calculated one from the Alexandria database", "space_group": "Pmmm", "cell": {"a": 4.101, "b": 4.898, "c": 8.439}, "sites": [["Sc", "1a", 0, 0, 0], ["Zr", "1g", 0, 0.5, 0.5], ["Cu", "1d", 0.5, 0, 0.5], ["Cu", "1f", 0.5, 0.5, 0], ["Cu", "2q", 0, 0, 0.3315], ["Cu", "2r", 0, 0.5, 0.1655], ["Cu", "4v", 0.5, 0.2518, 0.2524]]}}, "values": {"formation_energy_eV_per_atom": -0.096, "energy_above_hull_meV_per_atom": 55, "cohesive_energy_eV_per_atom": 4.15, "band_gap_eV": 0.0, "states_at_fermi_level_per_eV_per_atom": 0.73, "unenhanced_sommerfeld_coefficient_mJ_per_K2_per_mol_of_atoms": 1.72, "density_g_per_cm3": 7.83, "volume_Å3_per_atom": 13.64, "magnetic_order": "none", "dimensions_of_bonding": 3, "is_polar": false, "nearest_neighbours_Å": {"Cu–Cu": 2.39, "Sc–Cu": 2.78, "Zr–Cu": 2.79}, "neighbours": {"Sc": "18 Cu (6 at 2.78, 4 at 3.15 and 8 at 3.17 Å)", "Zr": "18 Cu (6 at 2.79 to 2.80 and 12 at 3.14 to 3.15 Å)", "Cu1": "8 Cu (4 at 2.40 and 4 at 2.47 Å) and 4 Zr at 3.15 Å [distorted icosahedron]", "Cu2": "8 Cu (4 at 2.43 and 4 at 2.46 Å) and 4 Sc at 3.15 Å [distorted icosahedron]", "Cu3": "9 Cu (6 at 2.46 to 2.47 and 3 at 2.78 to 2.81 Å), 1 Sc at 2.78 Å and 2 Zr at 2.79 Å", "Cu4": "9 Cu (6 at 2.46 to 2.47 and 3 at 2.77 to 2.78 Å), 2 Sc at 2.78 Å and 1 Zr at 2.80 Å", "Cu5": "8 Cu at 2.39 to 2.47 Å, 2 Zr at 3.14 Å and 2 Sc at 3.17 Å [distorted icosahedron]"}, "lowest_mixture_of_other_formulas": [{"formula": "ScCu5", "space_group": "F-43m", "share_of_atoms": 0.5, "formation_energy_eV_per_atom": -0.166, "structure_is_by_analogy": true}, {"formula": "Zr14Cu51", "space_group": "P-6", "share_of_atoms": 0.387, "formation_energy_eV_per_atom": -0.176, "structure_is_from": "the Materials Project"}, {"formula": "Cu", "share_of_atoms": 0.113}], "energy_above_that_mixture_meV_per_atom": 55}, "notes_on_the_results": {"notes": ["No lower state came from starting with parallel or opposed spins."]}, "run_times": {"relaxation_and_ground_state": ["The learned potential PET-MAD, first guess at the structure, which DFT may not use (12 atoms): 10 s on 4 vCPUs (AMD EPYC).", "r²SCAN single point, 9 runs (12 atoms): from 19 s (180 k-points, light settings) to 78 s (60 k-points, spin-polarised) on 4 vCPUs (Intel Xeon), summing to 6.3 min.", "r²SCAN single point, 5 runs (24 atoms, spin-polarised, light settings): from 27 s (108 k-points) to 53 s (112 k-points) on 16 vCPUs (Intel Xeon), summing to 3.0 min.", "r²SCAN relaxation (12 atoms, 252 k-points, 6 steps): 20 s on 16 vCPUs (Intel Xeon).", "r²SCAN single point with band energies (12 atoms, 280 k-points, bands at 250 k-points): 23 s on 16 vCPUs (Intel Xeon).", "Together these used 86 vCPU-minutes."]}}